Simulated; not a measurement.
{"series": "On surfaces of Al₂O₃ that end in a halide, HCOOH hands one HCOO to a metal atom, and leaves with one of the surface's halogen atoms", "what_changes": "the face or the site", "about": "These values are gathered from the members' own records, and the series may have further members that aren't given here. A pair of members is compared in the methods that have both. The methods disagree on it if two put it in opposite orders, each by more than any stated margin, and it's otherwise too close to tell if one is within that margin. Signs are counted likewise. A percentage is null where the mean size is within the margin. Agreement between methods doesn't show that they're right.", "quantities": [{"quantity": "the adsorption energy, in eV", "methods_and_checks": ["A model of a step in thermal atomic layer etching. Materials and reagents are varied systematically, so this pair needn't be a known or workable etch. A star marks what is bound to the surface. Each gas is the one written molecule, though some would condense or form dimers, as those of Al and Ga do strongly. Plane-wave PAW DFT on slabs in the DFT code, with no zero-point terms. A learned potential proposed the structures, r²SCAN+rVV10 converged them, and any other method is a single point on those. This sort missed our check against the temperatures at which chlorosilanes begin to exchange Cl for F on fluoride powders, which tests only an order. Over 14 cases, the path's highest point over the free reagent in r²SCAN+rVV10 put 16 of 22 like pairs (73%) in the measured order, where the mark was 75% and chance gives 50%. No other reagent or sort of surface was tested. Si(CH₃)₄, which doesn't react, lay above SiCl₄ on 5 of the 5 fluorides that have both values, where the mark was 5 of 6. No single step's measured barrier was found. RPBE has no dispersion term, so can put a state that dispersion binds, as it does a large adsorbed molecule, far too high. The methods' agreement is therefore also counted without it. A search with twice the effort and another seed led DFT to a highest saddle or a product over 0.1 eV lower in 8 of 28 repeated cases (by up to 1.19 eV), and to another sort of outcome in 3. On bare oxides alone, it found a lower one in 4 of 7. "], "members": [{"member": "amorphous Al₂O₃ with 7.2 F per nm²", "note": "F* + HCOOH → HCOO* + HF. Once the gas had left, the ligand moved to another atom. It's on the prepared surface, which can rebuild to a lower form. Its own record lists a doubt. In the adsorbed complex one of the surface's O atoms has also moved to another Al. ", "r²SCAN+rVV10": -1.78, "HSE06-D3(BJ)": -1.71, "rev-vdW-DF2": -1.54, "RPBE": -0.91, "ωB97M-V": -1.71}, {"member": "fluorinated α-Al₂O₃(0001), with 10.2 F per nm²", "note": "F* + HCOOH → HCOO* + HF. It's on the prepared surface, which can rebuild to a lower form. Its own record lists a doubt.", "r²SCAN+rVV10": -1.73, "HSE06-D3(BJ)": -1.62, "rev-vdW-DF2": -1.5, "RPBE": -0.87, "ωB97M-V": -1.7}, {"member": "fluorinated α-Al₂O₃(0001), with 15.3 F per nm²", "note": "F* + HCOOH → HCOO* + HF. Once the gas had left, the ligand moved to another atom. Its own record lists a doubt.", "r²SCAN+rVV10": -0.28, "HSE06-D3(BJ)": -0.26, "rev-vdW-DF2": -0.21, "RPBE": 0.09, "ωB97M-V": -0.27}], "agreement": {"margin": 0.03, "all methods but RPBE": {"on_each_member's_sign": {"agree": 3, "disagree": 0}, "on_each_pair's_order": {"agree": 2, "disagree": 0, "too_close_to_tell": 1}}, "all methods": {"on_each_member's_sign": {"agree": 2, "disagree": 1}, "on_each_pair's_order": {"agree": 2, "disagree": 0, "too_close_to_tell": 1}}, "HSE06-D3(BJ) against r²SCAN+rVV10": {"on_each_member's_sign": {"agree": 3, "disagree": 0}, "on_each_pair's_order": {"agree": 3, "disagree": 0}, "mean_difference": 0.0667, "mean_absolute_difference_as_percent_of_the_mean_size": 5.3, "mean_absolute_difference_in_changes_between_members_as_percent_of_their_mean_size": 6.0}, "rev-vdW-DF2 against r²SCAN+rVV10": {"on_each_member's_sign": {"agree": 3, "disagree": 0}, "on_each_pair's_order": {"agree": 3, "disagree": 0}, "mean_difference": 0.18, "mean_absolute_difference_as_percent_of_the_mean_size": 14.2, "mean_absolute_difference_in_changes_between_members_as_percent_of_their_mean_size": 11.3}, "ωB97M-V against r²SCAN+rVV10": {"on_each_member's_sign": {"agree": 3, "disagree": 0}, "on_each_pair's_order": {"agree": 2, "disagree": 0, "too_close_to_tell": 1}, "mean_difference": 0.0367, "mean_absolute_difference_as_percent_of_the_mean_size": 2.9, "mean_absolute_difference_in_changes_between_members_as_percent_of_their_mean_size": 4.0}, "RPBE against r²SCAN+rVV10": {"on_each_member's_sign": {"agree": 2, "disagree": 1}, "on_each_pair's_order": {"agree": 3, "disagree": 0}, "mean_difference": 0.7, "mean_absolute_difference_as_percent_of_the_mean_size": 55.4, "mean_absolute_difference_in_changes_between_members_as_percent_of_their_mean_size": 33.3}}}, {"quantity": "the reaction energy, in eV", "methods_and_checks": ["A model of a step in thermal atomic layer etching. Materials and reagents are varied systematically, so this pair needn't be a known or workable etch. A star marks what is bound to the surface. Each gas is the one written molecule, though some would condense or form dimers, as those of Al and Ga do strongly. Plane-wave PAW DFT on slabs in the DFT code, with no zero-point terms. A learned potential proposed the structures, r²SCAN+rVV10 converged them, and any other method is a single point on those. This sort missed our check against the temperatures at which chlorosilanes begin to exchange Cl for F on fluoride powders, which tests only an order. Over 14 cases, the path's highest point over the free reagent in r²SCAN+rVV10 put 16 of 22 like pairs (73%) in the measured order, where the mark was 75% and chance gives 50%. No other reagent or sort of surface was tested. Si(CH₃)₄, which doesn't react, lay above SiCl₄ on 5 of the 5 fluorides that have both values, where the mark was 5 of 6. No single step's measured barrier was found. RPBE has no dispersion term, so can put a state that dispersion binds, as it does a large adsorbed molecule, far too high. The methods' agreement is therefore also counted without it. A search with twice the effort and another seed led DFT to a highest saddle or a product over 0.1 eV lower in 8 of 28 repeated cases (by up to 1.19 eV), and to another sort of outcome in 3. On bare oxides alone, it found a lower one in 4 of 7. "], "members": [{"member": "amorphous Al₂O₃ with 7.2 F per nm²", "note": "F* + HCOOH → HCOO* + HF. It's on the prepared surface, which can rebuild to a lower form. The surface after is in the lowest form that was found with the ligand on that atom, and not the path's own. In that form the metal atom has moved by 2.7 Å, and the value includes that. Its own record lists a doubt.", "r²SCAN+rVV10": -0.59, "rev-vdW-DF2": -0.6, "RPBE": -0.41, "HSE06-D3(BJ)": -0.55, "ωB97M-V": -0.71}, {"member": "fluorinated α-Al₂O₃(0001), with 10.2 F per nm²", "note": "F* + HCOOH → HCOO* + HF. It's on the prepared surface, which can rebuild to a lower form. Its own record lists a doubt.", "r²SCAN+rVV10": -0.37, "HSE06-D3(BJ)": -0.35, "rev-vdW-DF2": -0.22, "RPBE": 0.25, "ωB97M-V": -0.41}, {"member": "fluorinated α-Al₂O₃(0001), with 15.3 F per nm²", "note": "F* + HCOOH → HCOO* + HF. The surface after is in the lowest form that was found with the ligand on that atom, and not the path's own. Its own record lists a doubt.", "r²SCAN+rVV10": 0.62, "rev-vdW-DF2": 0.61, "RPBE": 0.95, "HSE06-D3(BJ)": 0.54, "ωB97M-V": 0.54}], "agreement": {"margin": 0.03, "all methods but RPBE": {"on_each_member's_sign": {"agree": 3, "disagree": 0}, "on_each_pair's_order": {"agree": 3, "disagree": 0}}, "all methods": {"on_each_member's_sign": {"agree": 2, "disagree": 1}, "on_each_pair's_order": {"agree": 3, "disagree": 0}}, "rev-vdW-DF2 against r²SCAN+rVV10": {"on_each_member's_sign": {"agree": 3, "disagree": 0}, "on_each_pair's_order": {"agree": 3, "disagree": 0}, "mean_difference": 0.0433, "mean_absolute_difference_as_percent_of_the_mean_size": 10.8, "mean_absolute_difference_in_changes_between_members_as_percent_of_their_mean_size": 13.2}, "HSE06-D3(BJ) against r²SCAN+rVV10": {"on_each_member's_sign": {"agree": 3, "disagree": 0}, "on_each_pair's_order": {"agree": 3, "disagree": 0}, "mean_difference": -0.00667, "mean_absolute_difference_as_percent_of_the_mean_size": 8.9, "mean_absolute_difference_in_changes_between_members_as_percent_of_their_mean_size": 9.9}, "ωB97M-V against r²SCAN+rVV10": {"on_each_member's_sign": {"agree": 3, "disagree": 0}, "on_each_pair's_order": {"agree": 3, "disagree": 0}, "mean_difference": -0.08, "mean_absolute_difference_as_percent_of_the_mean_size": 15.2, "mean_absolute_difference_in_changes_between_members_as_percent_of_their_mean_size": 6.6}, "RPBE against r²SCAN+rVV10": {"on_each_member's_sign": {"agree": 2, "disagree": 1}, "on_each_pair's_order": {"agree": 3, "disagree": 0}, "mean_difference": 0.377, "mean_absolute_difference_as_percent_of_the_mean_size": 71.5, "mean_absolute_difference_in_changes_between_members_as_percent_of_their_mean_size": 36.4}}}]}